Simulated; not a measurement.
{"formula": "Y2Au3Ga5", "space_group": "P-4m2", "property": "relaxed structure and formation energy", "method": {"name": "r²SCAN", "program": "our DFT code", "known_error": "On alloys and other crystals with few anions or none in our tests, it missed measured formation enthalpies by 0.05 eV per atom and volumes by 1.5% on average. Its competing phases and elements may have used any of our builds. Put on one zero, their energies agreed within 0.13 meV per atom in nine of ten, but about one magnetic run in fifty ended in another state."}, "notes": ["A learned potential took the relaxation's first steps, and DFT finished it. No distortion of lower symmetry was looked for, except any that an order of spins or orbitals brings, so the crystal may be unstable against one.", "The values with spin–orbit coupling rest on a further run, with no atom moved. All the others leave it out. In our tests on six compounds, our DFT code and VASP differed by 0.01 eV per atom on average in the coupling's effect on the formation energy.", "The hull is built from a list of measured and predicted phases of these elements, in the same method. Most of those were relaxed by a learned potential and then loosely by DFT, which in a few left the potential's cell as it was.", "In our tests the cohesive energies of 22 transition metals missed by 0.4 eV per atom on average, and a compound carries its elements' errors in proportion.", "The states at the Fermi level are averaged over about 0.1 eV.", "A label such as Au1 counts that element's sites, in the structure's order.", "The formation energy is relative to hcp Y (ferromagnetic in r²SCAN, unlike the real metal; the moments lower that metal by about 40 meV per Y atom), fcc Au and α-Ga."], "structure": {"cell": {"a": 4.175, "c": 11.063}, "sites": [["Y", "2g", 0, 0.5, 0.2443], ["Au", "1a", 0, 0, 0], ["Au", "2g", 0, 0.5, 0.6393], ["Ga", "1b", 0.5, 0.5, 0], ["Ga", "1c", 0.5, 0.5, 0.5], ["Ga", "1d", 0, 0, 0.5], ["Ga", "2g", 0, 0.5, 0.8612]], "relaxed_in": "r²SCAN", "before_relaxation": {"source": "a guess, made by putting other elements into another crystal's structure, and relaxing or resizing it with learned potentials", "space_group": "P-4m2", "cell": {"a": 4.199, "c": 10.924}, "sites": [["Y", "2g", 0, 0.5, 0.2474], ["Au", "1a", 0, 0, 0], ["Au", "2g", 0, 0.5, 0.6371], ["Ga", "1b", 0.5, 0.5, 0], ["Ga", "1c", 0.5, 0.5, 0.5], ["Ga", "1d", 0, 0, 0.5], ["Ga", "2g", 0, 0.5, 0.8621]]}}, "values": {"formation_energy_eV_per_atom": -0.655, "energy_above_hull_meV_per_atom": 0, "cohesive_energy_eV_per_atom": 3.93, "band_gap_eV": 0.0, "states_at_fermi_level_per_eV_per_atom": 0.34, "unenhanced_sommerfeld_coefficient_mJ_per_K2_per_mol_of_atoms": 0.79, "density_g_per_cm3": 9.62, "volume_Å3_per_atom": 19.28, "magnetic_order": "none", "formation_energy_with_spin_orbit_eV_per_atom": -0.68, "band_gap_with_spin_orbit_eV": 0.0, "states_at_fermi_level_with_spin_orbit_per_eV_per_atom": 0.34, "dimensions_of_bonding": 3, "is_polar": false, "nearest_neighbours_Å": {"Au–Ga": 2.46, "Ga–Ga": 2.59, "Y–Ga": 3.17}, "neighbours": {"Y": "10 Ga (4 at 3.17, 2 at 3.41 and 4 at 3.52 Å) and 6 Au (4 at 3.22 and 2 at 3.41 Å)", "Au1": "8 Ga (4 at 2.59 and 4 at 2.95 Å) and 4 Y at 3.41 Å [distorted cuboctahedron]", "Au2": "5 Ga (1 at 2.46 and 4 at 2.59 Å) and 4 Y at 3.22 Å", "Ga1": "4 Ga at 2.59 Å, 4 Au at 2.95 Å and 4 Y at 3.41 Å [distorted cuboctahedron]", "Ga2 and Ga3": "4 Au at 2.59 Å, 4 Ga at 2.95 Å and 4 Y at 3.52 Å [distorted cuboctahedron]", "Ga4": "3 Au (1 at 2.46 and 2 at 2.59 Å), 2 Ga at 2.59 Å and 4 Y at 3.17 Å"}, "lowest_mixture_of_other_formulas": [{"formula": "Y3Au4Ga7", "space_group": "C2/m", "share_of_atoms": 0.84, "formation_energy_eV_per_atom": -0.675, "structure_is_from": "Alexandria"}, {"formula": "YAu2Ga2", "space_group": "P4/nmm", "share_of_atoms": 0.1, "formation_energy_eV_per_atom": -0.667, "structure_is_from": "OQMD"}, {"formula": "AuGa2", "space_group": "Fm-3m", "share_of_atoms": 0.06, "formation_energy_eV_per_atom": -0.225, "structure_is_from": "the Materials Project"}], "energy_above_that_mixture_meV_per_atom": -8}, "notes_on_the_results": {"notes": ["Another structure of this formula, one from OQMD in space group Ibam, lies 2 meV per atom below the crystal, which counts as a tie, and has nearly the same volume.", "The relaxed crystal is itself among the listed phases, one built by analogy with a form of Pr₂Au₃Ga₅.", "No lower state came from starting with parallel or opposed spins."]}, "run_times": {"relaxation_and_ground_state": ["The learned potential PET-MAD, first guess at the structure, which DFT may not use (10 atoms): 10 s on 4 vCPUs (AMD EPYC).", "Our DFT code, r²SCAN single point, 8 runs (10 atoms): from 21 s (216 k-points, light settings) to 50 s (432 k-points) on 4 vCPUs (Intel Xeon), summing to 4.4 min.", "Our DFT code, r²SCAN single point, 4 runs (20 atoms, spin-polarised, light settings): from 15 s (98 k-points) to 37 s (108 k-points) on 16 vCPUs, summing to 1.7 min.", "Our DFT code, r²SCAN relaxation (10 atoms, 196 k-points, 6 steps): 53 s on 4 vCPUs (Intel Xeon).", "Our DFT code, r²SCAN relaxation (10 atoms, 432 k-points, 5 steps): 21 s on 16 vCPUs (Intel Xeon).", "Our DFT code, r²SCAN single point with band energies (10 atoms, 256 k-points, bands at 115 k-points): 19 s on 16 vCPUs (AMD EPYC).", "Our DFT code, r²SCAN single point with density of states (10 atoms, 147 k-points, 1,176-point k-mesh for the density of states): 10 s on 16 vCPUs (AMD EPYC).", "Our DFT code, r²SCAN+SOC single point with density of states (10 atoms, 147 k-points, 1,176-point k-mesh for the density of states): 31 s on 16 vCPUs (AMD EPYC).", "Together these used 71 vCPU-minutes."]}}